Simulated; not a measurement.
{"series": "Responses to fields and strains: ZrO2 with n Si on cation sites and 1 uncompensated anion vacancy, in a cell of 32 formula units, stress-free", "what_changes": "the number n", "about": "These values are gathered from the members' own records, and the series may have further members that aren't given here. A pair of members is compared in the methods that have both. The methods disagree on it if two put it in opposite orders, each by more than any stated margin, and it's otherwise too close to tell if one is within that margin. Signs are counted likewise. A percentage is null where the mean size is within the margin. Agreement between methods doesn't show that they're right.", "quantities": [{"quantity": "the polar phase's mean static permittivity", "methods_and_checks": ["DFT, for one domain at 0 K, from structures that the learned potential PET-MAD proposed. Each functional has its own relaxations. Against measurements, the static permittivity of stress-free cells in r²SCAN+rVV10 had errors of −31 to +145% (8 values) in HfO2 and its alloys and −11 to +27% (6 values) in ZrO2 and its alloys."], "members": [{"member": "n = 0 (Zr32O63)", "r²SCAN+rVV10": 25.0, "r²SCAN": 25.8, "PBEsol": 26.3, "LDA": 24.5, "HSE06": 24.7}, {"member": "n = 1 (Zr31SiO63)", "r²SCAN+rVV10": 25.8, "r²SCAN": 26.2, "PBEsol": 26.7, "LDA": 25.0, "HSE06": 25.0}, {"member": "n = 2 (Zr30Si2O63)", "r²SCAN+rVV10": 25.1, "r²SCAN": 25.8, "PBEsol": 26.3, "LDA": 24.9, "HSE06": 24.8}], "agreement": {"margin": 0.2, "all methods": {"on_each_member's_sign": {"agree": 3, "disagree": 0}, "on_each_pair's_order": {"agree": 1, "disagree": 0, "too_close_to_tell": 2}}, "r²SCAN against r²SCAN+rVV10": {"on_each_member's_sign": {"agree": 3, "disagree": 0}, "on_each_pair's_order": {"agree": 2, "disagree": 0, "too_close_to_tell": 1}, "mean_difference": 0.633, "mean_absolute_difference_as_percent_of_the_mean_size": 2.5, "mean_absolute_difference_in_changes_between_members_as_percent_of_their_mean_size": 50.0}, "PBEsol against r²SCAN+rVV10": {"on_each_member's_sign": {"agree": 3, "disagree": 0}, "on_each_pair's_order": {"agree": 2, "disagree": 0, "too_close_to_tell": 1}, "mean_difference": 1.13, "mean_absolute_difference_as_percent_of_the_mean_size": 4.5, "mean_absolute_difference_in_changes_between_members_as_percent_of_their_mean_size": 50.0}, "LDA against r²SCAN+rVV10": {"on_each_member's_sign": {"agree": 3, "disagree": 0}, "on_each_pair's_order": {"agree": 1, "disagree": 0, "too_close_to_tell": 2}, "mean_difference": -0.5, "mean_absolute_difference_as_percent_of_the_mean_size": 2.0, "mean_absolute_difference_in_changes_between_members_as_percent_of_their_mean_size": 75.0}, "HSE06 against r²SCAN+rVV10": {"on_each_member's_sign": {"agree": 3, "disagree": 0}, "on_each_pair's_order": {"agree": 1, "disagree": 0, "too_close_to_tell": 2}, "mean_difference": -0.467, "mean_absolute_difference_as_percent_of_the_mean_size": 1.8, "mean_absolute_difference_in_changes_between_members_as_percent_of_their_mean_size": 62.5}}}, {"quantity": "the polar phase's e33, in C/m²", "methods_and_checks": ["DFT, for one domain at 0 K, from structures that the learned potential PET-MAD proposed. Each functional has its own relaxations. Signs are for an axis along the polarisation, as counted from the fluorite structure. This quantity wasn't checked against measurements in HfO2 or ZrO2."], "members": [{"member": "n = 0 (Zr32O63)", "r²SCAN+rVV10": -1.85, "r²SCAN": -1.65, "PBEsol": -1.74, "LDA": -1.99, "HSE06": -1.56}, {"member": "n = 1 (Zr31SiO63)", "r²SCAN+rVV10": -1.77, "r²SCAN": -1.63, "PBEsol": -1.7, "LDA": -1.96, "HSE06": -1.53}, {"member": "n = 2 (Zr30Si2O63)", "r²SCAN+rVV10": -1.59, "r²SCAN": -1.49, "PBEsol": -1.52, "LDA": -1.64, "HSE06": -1.49}], "agreement": {"margin": 0.015, "all methods": {"on_each_member's_sign": {"agree": 3, "disagree": 0}, "on_each_pair's_order": {"agree": 3, "disagree": 0}}, "r²SCAN against r²SCAN+rVV10": {"on_each_member's_sign": {"agree": 3, "disagree": 0}, "on_each_pair's_order": {"agree": 3, "disagree": 0}, "mean_difference": 0.147, "mean_absolute_difference_as_percent_of_the_mean_size": 8.4, "mean_absolute_difference_in_changes_between_members_as_percent_of_their_mean_size": 38.5}, "PBEsol against r²SCAN+rVV10": {"on_each_member's_sign": {"agree": 3, "disagree": 0}, "on_each_pair's_order": {"agree": 3, "disagree": 0}, "mean_difference": 0.0833, "mean_absolute_difference_as_percent_of_the_mean_size": 4.8, "mean_absolute_difference_in_changes_between_members_as_percent_of_their_mean_size": 15.4}, "LDA against r²SCAN+rVV10": {"on_each_member's_sign": {"agree": 3, "disagree": 0}, "on_each_pair's_order": {"agree": 3, "disagree": 0}, "mean_difference": -0.127, "mean_absolute_difference_as_percent_of_the_mean_size": 7.3, "mean_absolute_difference_in_changes_between_members_as_percent_of_their_mean_size": 53.8}, "HSE06 against r²SCAN+rVV10": {"on_each_member's_sign": {"agree": 3, "disagree": 0}, "on_each_pair's_order": {"agree": 3, "disagree": 0}, "mean_difference": 0.21, "mean_absolute_difference_as_percent_of_the_mean_size": 12.1, "mean_absolute_difference_in_changes_between_members_as_percent_of_their_mean_size": 73.1}}}, {"quantity": "the polar phase's d33 with its plane clamped, in pm/V", "methods_and_checks": ["DFT, for one domain at 0 K, from structures that the learned potential PET-MAD proposed. Each functional has its own relaxations. Signs are for an axis along the polarisation, as counted from the fluorite structure. This quantity wasn't checked against measurements in HfO2 or ZrO2."], "members": [{"member": "n = 0 (Zr32O63)", "r²SCAN+rVV10": -5.21, "r²SCAN": -4.55, "PBEsol": -5.05, "LDA": -5.67, "HSE06": -4.09}, {"member": "n = 1 (Zr31SiO63)", "r²SCAN+rVV10": -4.93, "r²SCAN": -4.51, "PBEsol": -4.89, "LDA": -5.48, "HSE06": -4.08}, {"member": "n = 2 (Zr30Si2O63)", "r²SCAN+rVV10": -4.42, "r²SCAN": -4.19, "PBEsol": -4.4, "LDA": -4.53, "HSE06": -4.16}], "agreement": {"margin": 0.05, "all methods": {"on_each_member's_sign": {"agree": 3, "disagree": 0}, "on_each_pair's_order": {"agree": 0, "disagree": 2, "too_close_to_tell": 1}}, "r²SCAN against r²SCAN+rVV10": {"on_each_member's_sign": {"agree": 3, "disagree": 0}, "on_each_pair's_order": {"agree": 2, "disagree": 0, "too_close_to_tell": 1}, "mean_difference": 0.437, "mean_absolute_difference_as_percent_of_the_mean_size": 9.0, "mean_absolute_difference_in_changes_between_members_as_percent_of_their_mean_size": 54.4}, "PBEsol against r²SCAN+rVV10": {"on_each_member's_sign": {"agree": 3, "disagree": 0}, "on_each_pair's_order": {"agree": 3, "disagree": 0}, "mean_difference": 0.0733, "mean_absolute_difference_as_percent_of_the_mean_size": 1.5, "mean_absolute_difference_in_changes_between_members_as_percent_of_their_mean_size": 17.7}, "LDA against r²SCAN+rVV10": {"on_each_member's_sign": {"agree": 3, "disagree": 0}, "on_each_pair's_order": {"agree": 3, "disagree": 0}, "mean_difference": -0.373, "mean_absolute_difference_as_percent_of_the_mean_size": 7.7, "mean_absolute_difference_in_changes_between_members_as_percent_of_their_mean_size": 55.7}, "HSE06 against r²SCAN+rVV10": {"on_each_member's_sign": {"agree": 3, "disagree": 0}, "on_each_pair's_order": {"agree": 0, "disagree": 2, "too_close_to_tell": 1}, "mean_difference": 0.743, "mean_absolute_difference_as_percent_of_the_mean_size": 15.3, "mean_absolute_difference_in_changes_between_members_as_percent_of_their_mean_size": 108.9}}}, {"quantity": "the tetragonal phase's mean static permittivity", "methods_and_checks": ["DFT, for one domain at 0 K, from structures that the learned potential PET-MAD proposed. Each functional has its own relaxations. Against measurements, the static permittivity of stress-free cells in r²SCAN+rVV10 had errors of −31 to +145% (8 values) in HfO2 and its alloys and −11 to +27% (6 values) in ZrO2 and its alloys."], "members": [{"member": "n = 0 (Zr32O63)", "r²SCAN+rVV10": 48.5, "r²SCAN": 55.8, "PBEsol": 52.2, "LDA": 41.1, "HSE06": 51.6}, {"member": "n = 1 (Zr31SiO63)", "r²SCAN+rVV10": 40.6, "r²SCAN": 46.6, "PBEsol": 42.5, "LDA": 33.2, "HSE06": 43.9}, {"member": "n = 2 (Zr30Si2O63)", "note": "In r²SCAN and HSE06 the tetragonal cell has distorted with the cell's own period, and only 57 to 72% of the Hf and Zr that could have eight bonds keep them. That can halve its permittivity. The other methods are in a less distorted form.", "r²SCAN+rVV10": 39.9, "r²SCAN": 45.3, "PBEsol": 42.1, "LDA": 34.4, "HSE06": 37.1}], "agreement": {"margin": 0.4, "all methods": {"on_each_member's_sign": {"agree": 3, "disagree": 0}, "on_each_pair's_order": {"agree": 2, "disagree": 1}}, "r²SCAN against r²SCAN+rVV10": {"on_each_member's_sign": {"agree": 3, "disagree": 0}, "on_each_pair's_order": {"agree": 3, "disagree": 0}, "mean_difference": 6.23, "mean_absolute_difference_as_percent_of_the_mean_size": 14.5, "mean_absolute_difference_in_changes_between_members_as_percent_of_their_mean_size": 22.1}, "PBEsol against r²SCAN+rVV10": {"on_each_member's_sign": {"agree": 3, "disagree": 0}, "on_each_pair's_order": {"agree": 2, "disagree": 0, "too_close_to_tell": 1}, "mean_difference": 2.6, "mean_absolute_difference_as_percent_of_the_mean_size": 6.0, "mean_absolute_difference_in_changes_between_members_as_percent_of_their_mean_size": 20.9}, "LDA against r²SCAN+rVV10": {"on_each_member's_sign": {"agree": 3, "disagree": 0}, "on_each_pair's_order": {"agree": 2, "disagree": 1}, "mean_difference": -6.77, "mean_absolute_difference_as_percent_of_the_mean_size": 15.7, "mean_absolute_difference_in_changes_between_members_as_percent_of_their_mean_size": 22.1}, "HSE06 against r²SCAN+rVV10": {"on_each_member's_sign": {"agree": 3, "disagree": 0}, "on_each_pair's_order": {"agree": 3, "disagree": 0}, "mean_difference": 1.2, "mean_absolute_difference_as_percent_of_the_mean_size": 7.1, "mean_absolute_difference_in_changes_between_members_as_percent_of_their_mean_size": 70.9}}}, {"quantity": "the monoclinic phase's mean static permittivity", "methods_and_checks": ["DFT, for one domain at 0 K, from structures that the learned potential PET-MAD proposed. Each functional has its own relaxations. Against measurements, the static permittivity of stress-free cells in r²SCAN+rVV10 had errors of −31 to +145% (8 values) in HfO2 and its alloys and −11 to +27% (6 values) in ZrO2 and its alloys."], "members": [{"member": "n = 0 (Zr32O63)", "r²SCAN+rVV10": 19.9, "r²SCAN": 20.1, "PBEsol": 20.7, "LDA": 19.6, "HSE06": 19.2}, {"member": "n = 1 (Zr31SiO63)", "r²SCAN+rVV10": 19.2, "r²SCAN": 19.5, "PBEsol": 20.1, "LDA": 19.2, "HSE06": 18.7}, {"member": "n = 2 (Zr30Si2O63)", "r²SCAN+rVV10": 19.2, "r²SCAN": 19.6, "PBEsol": 20.1, "LDA": 19.8, "HSE06": 19.0}], "agreement": {"margin": 0.2, "all methods": {"on_each_member's_sign": {"agree": 3, "disagree": 0}, "on_each_pair's_order": {"agree": 1, "disagree": 0, "too_close_to_tell": 2}}, "r²SCAN against r²SCAN+rVV10": {"on_each_member's_sign": {"agree": 3, "disagree": 0}, "on_each_pair's_order": {"agree": 2, "disagree": 0, "too_close_to_tell": 1}, "mean_difference": 0.3, "mean_absolute_difference_as_percent_of_the_mean_size": 1.5, "mean_absolute_difference_in_changes_between_members_as_percent_of_their_mean_size": 28.6}, "PBEsol against r²SCAN+rVV10": {"on_each_member's_sign": {"agree": 3, "disagree": 0}, "on_each_pair's_order": {"agree": 2, "disagree": 0, "too_close_to_tell": 1}, "mean_difference": 0.867, "mean_absolute_difference_as_percent_of_the_mean_size": 4.5, "mean_absolute_difference_in_changes_between_members_as_percent_of_their_mean_size": 14.3}, "LDA against r²SCAN+rVV10": {"on_each_member's_sign": {"agree": 3, "disagree": 0}, "on_each_pair's_order": {"agree": 1, "disagree": 0, "too_close_to_tell": 2}, "mean_difference": 0.1, "mean_absolute_difference_as_percent_of_the_mean_size": 1.5, "mean_absolute_difference_in_changes_between_members_as_percent_of_their_mean_size": 128.6}, "HSE06 against r²SCAN+rVV10": {"on_each_member's_sign": {"agree": 3, "disagree": 0}, "on_each_pair's_order": {"agree": 1, "disagree": 0, "too_close_to_tell": 2}, "mean_difference": -0.467, "mean_absolute_difference_as_percent_of_the_mean_size": 2.4, "mean_absolute_difference_in_changes_between_members_as_percent_of_their_mean_size": 71.4}}}]}